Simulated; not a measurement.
{"formula": "Ce2CoNi2", "space_group": "C2/m", "property": "orbital make-up of the electronic states", "method": {"name": "r²SCAN, with Löwdin's projections of the states", "program": "our DFT code", "known_error": "In our tests on 61 crystals, our DFT code and VASP agreed within 0.05 eV on a centre and 1 point on a share nine times in ten, but another choice of orbitals often changes a share by 10 to 60% of itself, and typically moves a centre by 0.1 eV, or by 0.3 for an early metal's d and 0.7 for a metal's p."}, "notes": ["Our DFT code projects the states on free atoms' orbitals, made orthogonal by Löwdin's method, and our own script averages over energy, so counts and shares are approximate.", "A shell's centre is the mean energy of the middle 80% of its filled states, over all its element's atoms, and its marks are the means around their 10% and 90% points. Its count includes its share of the bonds, so a formally empty shell has one too.", "Energies are from the Fermi level, and states are counted down to −12 eV, or −17 for Ce 5d. A shell may have gaps between its marks, so its centre is a mean and needn't be a level. Weight in a distant band can pull a mark far out, and the centre too.", "Densities of states are of both spins, and are converged to about 5%, except beside narrow peaks and in dips. Those at the Fermi level are averaged over about 0.1 eV, so beside a steep edge they take in its tail.", "The rest of the states lies in shells that aren't named, such as most elements' outer s, or in no orbital, as between the atoms. Most metals' empty p shells aren't projected on, so their neighbours' counts and shares take in part of that weight.", "The d shell of Ce is wide enough to take in part of the neighbours' states, so its weight in the filled states and at the Fermi level can be too high.", "These states are calculated without spin–orbit coupling, which would split Ce 4f.", "The remaining notes are on the crystal's structure and ground state.", "r²SCAN leaves the 4f electron of trivalent Ce at the Fermi level, which can make an insulator a metal. A partly filled 4f shell has several states in r²SCAN, and a calculation can end in one that is up to 0.1 eV per atom above the lowest. r²SCAN puts the magnetic metals Cr, Fe and Co too low in energy beside many of their compounds, so one that has been made can seem unstable, most of all where that element is among its competing phases.", "r²SCAN can give a metal moments that are too large, or that the real one lacks, and can choose the wrong order."], "caution": "The crystal's structure or ground state is in some doubt; see the notes after the results.", "structure": {"cell": {"a": 8.382, "b": 4.512, "c": 4.821, "beta": 109.1}, "sites": [["Ce", "4i", 0.1779, 0, 0.699], ["Co", "2a", 0, 0, 0], ["Ni", "4i", 0.4708, 0, 0.7426]], "relaxed_in": "r²SCAN", "starting_structure": "a calculated one from the Alexandria database"}, "values": {"filled_shells": {"Ce 5d": {"electrons_per_atom": 2.8, "centre_eV": -2.56, "lower_mark_eV": -4.1, "upper_mark_eV": -0.6}, "Ce 4f": {"electrons_per_atom": 1.1, "centre_eV": -1.31, "lower_mark_eV": -2.9, "upper_mark_eV": -0.2}, "Co 3d": {"electrons_per_atom": 7.8, "centre_eV": -2.01, "lower_mark_eV": -3.4, "upper_mark_eV": -0.8}, "Ni 3d": {"electrons_per_atom": 8.7, "centre_eV": -2.37, "lower_mark_eV": -3.5, "upper_mark_eV": -1.1}}, "states_at_the_fermi_level_per_eV_per_atom": 0.82, "mean_states_per_eV_per_atom_in_ranges_from_the_fermi_level": {"−1.5 to 0 eV": 1.21, "−0.3 to 0 eV": 0.76, "0 to 0.3 eV": 0.91, "0 to 1.5 eV": 3.86}, "shares_at_the_fermi_level_percent": {"Ce 4f": 44, "Ce 5d": 19, "Ni 3d": 19, "Co 3d": 9, "the rest": 10}, "states_at_the_fermi_level_per_eV_per_atom_of_its_element": {"Ce 5d": 0.39, "Ce 4f": 0.89, "Co 3d": 0.35, "Ni 3d": 0.38}}, "ground_state": {"method": "r²SCAN", "program": "our DFT code", "energy_above_hull_meV_per_atom": 63, "magnetic_order": "ferrimagnetic", "kind_of_order_is_decided_in_this_method": false}, "notes_on_the_results": {"notes": ["Within 1.5 eV of the Fermi level the density of states, per eV and atom and averaged over about 0.1 eV, is highest (7.08) at +0.75 eV. It stays above half of that from +0.43 to +1.23 eV. Within 1.5 eV of the Fermi level it is lowest (0.75) at −0.15 eV.", "The remaining notes are on the crystal's structure and ground state.", "The magnetic order is undecided, since the lowest states are too close to rank with confidence."]}, "run_times": {"this_property": ["Our DFT code, r²SCAN single point with density of states (5 atoms, 648 k-points, 4,335-point k-mesh for the density of states, spin-polarised): 41 s on 16 vCPUs (AMD EPYC)."]}}